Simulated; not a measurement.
{"formula": "BaCa2PdO5", "space_group": "Immm", "property": "Bader charges", "method": {"name": "r²SCAN, with Bader's analysis of the density", "program": "our DFT code", "known_error": "In our tests on over 100 crystals, our DFT code's and VASP's mean charges of an element differed by 0.01 e in the median, and by about 0.3 e at most, in perchlorates, where our DFT code's match a calculation with all the electrons."}, "notes": ["Sites are numbered by element in the order of the structure's list, and are given only where an element's atoms differ by 0.05 e or more.", "A Bader charge is not an oxidation state: in a salt it's usually smaller, and in an alloy it also counts how the atoms share the space.", "Our own script averages the atoms' charges, and gives any maximum of the density on a bond between two like atoms of a non-metal or metalloid to those atoms.", "Electrons between the atoms, as in an electride, count as an atom's unless the density has a maximum there."], "caution": "The crystal's structure or ground state is in some doubt; see the notes after the results.", "structure": {"cell": {"a": 3.893, "b": 5.786, "c": 11.12}, "sites": [["Ba", "2a", 0, 0, 0], ["Ca", "4j", 0.5, 0, 0.2891], ["Pd", "2c", 0.5, 0.5, 0], ["O", "2d", 0.5, 0, 0.5], ["O", "8l", 0, 0.2345, 0.3646]], "relaxed_in": "r²SCAN", "starting_structure": "a calculated one, made by putting other elements into a structure from the Materials Project or the Crystallography Open Database and relaxing it with the learned potential PET-OMat"}, "values": {"mean_charges_e": {"Ba": 1.56, "Ca": 1.56, "Pd": 1.46, "O": -1.23}, "charges_of_unlike_sites_e": {"O1": -1.14, "O2": -1.25}, "mean_basin_volumes_Å3": {"Ba": 23.3, "Ca": 11.8, "Pd": 10.3, "O": 13.6}}, "ground_state": {"method": "r²SCAN", "program": "our DFT code", "energy_above_hull_meV_per_atom": 37, "magnetic_order": "none"}, "notes_on_the_results": {"notes": ["The remaining notes are on the crystal's structure and ground state.", "The ground state's bands, in r²SCAN, touch or overlap only slightly, and that functional can close a real gap."]}, "run_times": {"this_property": ["Our DFT code, r²SCAN single point with Bader charges (9 atoms, 648 k-points): 24 s on 4 vCPUs (AMD EPYC)."]}}